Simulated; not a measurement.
{"formula": "KPb2AcCl8", "space_group": "Pmmm", "property": "relaxed structure and formation energy", "method": {"name": "r²SCAN+rVV10", "program": "dft", "known_error": "On compounds with a large volume per atom in our tests, it missed measured formation enthalpies by 0.06 eV per atom and volumes by 1.7% on average."}, "notes": ["The values with spin–orbit coupling rest on a further run, with no atom moved. All the others leave it out. In our tests on four compounds of Pb, formation energies lay 0.12 eV per atom below measured enthalpies on average without the coupling, and 0.03 below with it.", "The hull is built from a list of measured and predicted phases of these elements, in the same method. Most of those were relaxed by a learned potential and then loosely by DFT, which in a few left the potential's cell as it was.", "Without spin–orbit coupling, which lowers free atoms of Tl, Pb, Bi and Po, the cohesive energy is too high.", "A label such as Cl1 counts that element's sites, in the structure's order.", "The formation energy is relative to bcc K, fcc Pb, fcc Ac and Cl₂ molecules.", "Our list of phases has no other structure of this formula, so none was compared.", "Actinium has no stable isotope, so this crystal is radioactive.", "Without spin–orbit coupling, the gap in r²SCAN+rVV10 of a halide of Tl or Pb is typically about 10% too narrow.", "With spin–orbit coupling a gap in r²SCAN+rVV10 is usually too narrow, so it needn't be nearer the real one than the gap without."], "structure": {"cell": {"a": 4.986, "b": 7.069, "c": 9.932}, "sites": [["K", "1a", 0, 0, 0], ["Pb", "2t", 0.5, 0.5, 0.2297], ["Ac", "1c", 0, 0, 0.5], ["Cl", "2o", 0.5, 0.262, 0], ["Cl", "2p", 0.5, 0.2411, 0.5], ["Cl", "4u", 0, 0.2548, 0.2609]], "relaxed_in": "r²SCAN+rVV10", "before_relaxation": {"source": "a calculated one from the Alexandria database", "space_group": "P2/m", "cell": {"a": 6.765, "b": 9.113, "c": 6.945, "beta": 90.69}, "sites": [["K", "1a", 0, 0, 0], ["Pb", "2l", 0.5, 0.241, 0.5], ["Ac", "1b", 0, 0.5, 0], ["Cl", "2m", 0.2832, 0, 0.6464], ["Cl", "2n", 0.2632, 0.5, 0.6696], ["Cl", "4o", 0.2363, 0.2673, 0.1653]]}}, "values": {"formation_energy_eV_per_atom": -2.071, "energy_above_hull_meV_per_atom": 47, "cohesive_energy_eV_per_atom": 3.86, "band_gap_eV": 3.75, "gap_is_direct": true, "least_direct_gap_eV": 3.75, "density_g_per_cm3": 4.57, "volume_Å3_per_atom": 29.17, "magnetic_order": "none", "formation_energy_with_spin_orbit_eV_per_atom": -2.015, "band_gap_with_spin_orbit_eV": 3.29, "least_direct_gap_with_spin_orbit_eV": 3.29, "dimensions_of_bonding": 3, "is_polar": false, "nearest_neighbours_Å": {"Pb–Cl": 2.83, "Ac–Cl": 2.98, "K–Cl": 3.11}, "neighbours": {"K": "8 Cl (4 at 3.11 and 4 at 3.16 Å) [KCl₈ cube]", "Pb": "8 Cl (2 at 2.83, 4 at 3.05 and 2 at 3.25 Å) [PbCl₈ cube]", "Ac": "8 Cl (4 at 2.98 and 4 at 3.02 Å) [AcCl₈ cube]", "Cl1": "2 Pb at 2.83 Å and 2 K at 3.11 Å", "Cl2": "2 Ac at 3.02 Å and 2 Pb at 3.25 Å", "Cl3": "1 Ac at 2.98 Å, 2 Pb at 3.05 Å and 1 K at 3.16 Å"}, "lowest_mixture_of_other_formulas": [{"formula": "PbCl2", "space_group": "Pnma", "share_of_atoms": 0.5, "formation_energy_eV_per_atom": -1.464, "structure_is_from": "the Materials Project"}, {"formula": "KAcCl4", "space_group": "Pnma", "share_of_atoms": 0.5, "formation_energy_eV_per_atom": -2.773, "structure_is_by_analogy": true}], "energy_above_that_mixture_meV_per_atom": 47}, "notes_on_the_results": {"notes": ["DFT reaches this structure both by itself and after a learned potential has taken the relaxation's first steps. No distortion of lower symmetry was looked for, except any that an order of spins or orbitals brings, so the crystal may be unstable against one.", "The crystal's relaxation began in space group P2/m with 12 atoms in the primitive cell, and ended within 0.03 Å of the higher symmetry of space group Pmmm.", "Through its 8 Cl, Pb shares edges with 4 Pb and 4 Ac. Through its 8 Cl, Ac shares edges with 8 Pb and 2 Ac. That count leaves out K.", "No moments survive from a start with parallel spins.", "The band gap is direct, at the zone-boundary point k = (0, 0.5, 0). Here k is in the reciprocal axes of the conventional cell."]}, "run_times": {"relaxation_and_ground_state": ["The learned potential PET-MAD, first guess at the structure, which DFT may not use (12 atoms): 13 s on 4 vCPUs (AMD EPYC).", "r²SCAN+rVV10 single point, 3 runs (12 atoms): from 41 s (16 k-points) to 2.3 min (24 k-points, spin-polarised) on 4 vCPUs (Intel Xeon), summing to 5.1 min.", "r²SCAN+rVV10 relaxation, 5 runs (12 atoms): from 21 s (36 k-points, 3 steps) to 2.8 min (24 k-points, 20 steps) on 16 vCPUs (Intel Xeon), summing to 5.9 min.", "r²SCAN+rVV10 single point with band energies (12 atoms, 36 k-points, bands at 76 k-points): 26 s on 16 vCPUs (Intel Xeon).", "r²SCAN+rVV10 single point with band energies (12 atoms, 36 k-points, bands at 10 k-points): 81 s on 4 vCPUs (Intel Xeon).", "r²SCAN+rVV10+SOC single point with band energies, 2 runs (12 atoms, 16 k-points): 69 s (bands at 11 k-points) and 5.6 min (with a search for the band edges over many further k-points) on 16 vCPUs (Intel Xeon).", "Together these used 3.9 vCPU-hours."]}}